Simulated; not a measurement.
{"formula": "Cd2Sn2SbAs3", "space_group": "C2", "property": "band gap", "method": {"name": "HSE06, without phonons or spin–orbit coupling, but for the values that name the coupling", "program": "dft"}, "notes": ["The change that spin–orbit coupling makes to the gap is from HSE06 made self-consistent with it.", "The gap with the coupling is the one to compare with measurement.", "In our tests on 16 gaps under 4 eV, HSE06 with the coupling was 0.2 eV narrower than measured on average, and it can be 1 eV narrower in an ionic crystal."], "caution": "Some of these results are doubtful; see the notes after them.", "values": {"band_gap_eV": 0.18, "gap_type": "direct", "valence_top_at": "Γ", "conduction_bottom_at": "Γ", "least_direct_gap_eV": 0.18, "band_gap_with_spin_orbit_eV": 0.06, "least_direct_gap_with_spin_orbit_eV": 0.06}, "structure": {"cell": {"a": 13.642, "b": 6.202, "c": 6.239, "beta": 116.67}, "sites": [["Cd", "4c", 0.1316, 0, 0.8689], ["Sn", "4c", 0.1278, 0.4765, 0.3875], ["Sb", "2a", 0, 0.7406, 0], ["As", "2b", 0, 0.2362, 0.5], ["As", "4c", 0.2498, 0.7349, 0.7432]], "relaxed_in": "r²SCAN+rVV10", "starting_structure": "a calculated one from the Open Quantum Materials Database"}, "ground_state": {"method": "r²SCAN+rVV10", "program": "dft", "energy_above_hull_meV_per_atom": 11, "band_gap_eV": 0.0, "band_gap_with_spin_orbit_eV": 0.0, "magnetic_order": "none"}, "notes_on_the_results": {"notes": ["In so narrow a gap the coupling may have inverted the bands, which this calculation doesn't check.", "The remaining notes are on the crystal's structure and ground state.", "The ground state's bands, in r²SCAN+rVV10, touch or overlap only slightly, and that functional can close a real gap."], "on_the_method": {"known_error": "In our tests on 27 semiconductors to which it gave under 1 eV, HSE06 missed the measured gap by 0.2 eV on average."}}, "run_times": {"this_property": ["HSE06 single point with band energies, 11 runs (8 atoms): from 17 s (32 k-points, bands at 1 k-point) to 80 s (75 k-points, bands at 1 k-point) on 16 vCPUs, summing to 9.4 min.", "HSE06+SOC single point with band energies, 4 runs (8 atoms, 48 k-points): from 3.3 min (bands at 1 k-point) to 7.5 min (bands at 5 k-points) on 32 vCPUs, summing to 21 min.", "Together these used 14 vCPU-hours."]}}